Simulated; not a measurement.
{"formula": "TaCoSn", "space_group": "F-43m", "property": "point defect", "of": {"defect": "B on Sn's site"}, "method": {"name": "r²SCAN supercell at one k-point, searched from several starting structures in PBEsol, corrected for its size, and set against HSE06's band edges", "program": "VASP 6.6.1, with our DFT code for the band edges and the permittivity, and pydefect 0.10.1 for the correction", "known_error": "Twenty-four acceptors' levels were 0.26 eV from measured ones on average, and mostly too deep; formation energies were 0.5 eV off for Schottky and Frenkel pairs, nearly all in halides, and a like calculation of neutral oxygen vacancies was 0.8 eV off."}, "notes": ["Charges from +1 to −1 were calculated, in a supercell of 48 atoms whose images lie 10.3 Å apart. There, at one mean-value k-point, away from Γ, VASP relaxed nine defect structures with PBEsol, and then, with r²SCAN, the best at each charge that the defect held. A relaxation stops, often at its first step in the second functional, once it is predicted to gain under 4 meV more in the first or 8 meV in the second, and that gain is counted. One that runs out of steps may have up to 50 meV left. The size correction (after Kumagai and Oba) uses a static permittivity of 29.", "This method has missed carriers that trap themselves on low-spin Co in its oxides, so it may miss one on Co here, and a level near a band edge may in truth be deeper.", "Only the nearest neighbours are listed, so longer bonds may be left out. HSE06 may make the gap of a non-magnetic compound of Co far too wide, as it does pyrite's by over 1 eV, so levels may lie nearer one edge or both than is given. The edges' error also passes into the formation energies of charged states, and of those with a shallow or localised carrier.", "The remaining notes are on the crystal's structure and ground state.", "In an intermetallic compound, boride, carbide or silicide of a transition metal, the gap in r²SCAN can be too wide as well as too narrow."], "caution": "Some of these results are doubtful; see the notes after them.", "structure": {"cell": {"a": 5.919}, "sites": [["Ta", "4a", 0, 0, 0], ["Co", "4c", 0.25, 0.25, 0.25], ["Sn", "4b", 0.5, 0.5, 0.5]], "relaxed_in": "r²SCAN", "starting_structure": "a calculated one from the Materials Cloud three-dimensional crystals database, as copied in the data set Massive Atomic Diversity"}, "values": {"host_band_gap_eV": 1.52, "stable_charges": [1, -1], "further_charges_may_be_stable": true, "transition_levels": [{"charges": "+1/-1", "above_valence_band_eV": null, "below_conduction_band_eV": null}], "formation_energy_with_fermi_level_at_valence_band_top_eV": {"+1": null, "-1": 4.29}, "formation_energy_with_fermi_level_in_mid_gap_eV": 3.52, "growth_for_these_energies": {"favours_the_defect": "most", "chemical_potentials_from_elements_at_0_K_eV": {"B": -1.1, "Sn": 0.0}, "in_equilibrium_with": ["solid TaCoB (structure by analogy)"]}}, "ground_state": {"method": "r²SCAN", "program": "our DFT code", "energy_above_hull_meV_per_atom": 0, "magnetic_order": "none"}, "notes_on_the_results": {"notes": ["Aligned by the mean electrostatic potential, HSE06's valence-band top lies 0.41 eV below r²SCAN's, and its conduction-band bottom 0.09 eV below r²SCAN's, whose gap is 1.20 eV with the supercell's settings. These values leave out spin–orbit coupling, which narrows the ground state's gap by 0.02 eV. Unless it is said below, a deep level stays put while those edges move, so its depth changes by that edge's shift.", "It isn't clear whether one of its orbitals shifts with a band edge from r²SCAN to HSE06, which leaves its donor level (between 1.09 and 1.51 eV below the conduction-band bottom) and its acceptor level (between 0.02 and 0.43 eV above the valence-band top) unsettled.", "At a charge of −1, it has 4 Co at 2.43 Å and 6 Ta at 2.81 Å, where Sn had 4 Co at 2.56 Å and 6 Ta at 2.96 Å. At a charge of +1, it has 3 Co at 2.22 Å and 3 Ta at 2.54 to 2.58 Å, where Sn had 4 Co at 2.56 Å and 6 Ta at 2.96 Å (of which 3 Ta are now 3.29 to 3.35 Å away and 1 Co is now 3.11 Å away), and lies 0.6 Å off the site.", "At a charge of 0 the defect can capture an electron from the conduction-band bottom, which frees 1.11 eV. Its luminescence isn't settled, since its level (0/−1) turns on whether one of its orbitals moves with a band edge, which is in doubt, so these numbers are only for information. The atoms then move, by 2.6 amu^½ Å in mass-weighted distance, and give 0.30 eV to phonons, so the emission peaks at 0.81 eV. Of that relaxation, 0.04 eV is the correction for the cell's size, mostly for the ions' polarisation beyond it. The motion and its forces are only those within the cell. By the forces that set off that motion, the phonons' mean energy is 23 meV, and so the Huang–Rhys factor is 13. That makes the band 0.20 eV wide at half its height in the cold, and 0.30 eV at 300 K. The two states' parabolas cross 0.54 eV up, which is the classical barrier to capture without light. Any error in HSE06's gap passes into these energies. This capture is at the level (0/−1), 0.42 eV above the valence-band top and 1.11 eV below the conduction-band bottom. That isn't among the levels above, since the state at a charge of 0 misses being stable by 0.02 eV where it comes nearest. In that state, with one unpaired electron and 39% of the atoms' spin on three Co, it has 3 Co at 2.27 Å and 6 Ta at 2.61 to 3.15 Å, where Sn had 4 Co at 2.56 Å and 6 Ta at 2.96 Å (of which 1 Co is now 2.98 Å away), and lies 0.4 Å off the site.", "These numbers aren't settled, and are only for information. With the Fermi level at the valence-band top, the formation energy came out at 3.42 eV at a charge of +1 and 3.87 eV at 0. Counted from the valence-band top, the runs put the level (+1/−1) at 0.43 eV."]}, "run_times": {"this_property": ["Our DFT code, r²SCAN single point (3 atoms, 6×6×6 k-mesh): 5 s on 4 vCPUs (Intel Xeon).", "Our DFT code, HSE06 single point with band energies (3 atoms, 7×7×7 k-mesh, bands at 4 k-points): 23 s on 16 vCPUs (Intel Xeon).", "Our DFT code, r²SCAN single point with band energies (3 atoms, 7×7×7 k-mesh, bands at 4 k-points): 5 s on 4 vCPUs (Intel Xeon).", "Our DFT code, r²SCAN DFPT Γ-point phonons, permittivity and Born charges with their ground state (3 atoms, 7×7×7 k-mesh, further k-points of its own for the field's response): 10 s on 4 vCPUs (Intel Xeon).", "pydefect, finite-size charge corrections, 10 runs: 2 to 3 s each on 4 vCPUs, summing to 21 s.", "Its runs, timed or not, include those on the perfect crystal, and any on an element, but not those behind its hull of competing phases."]}}